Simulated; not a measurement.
{"formula": "K2NpW3O12", "space_group": "R-3m", "property": "altermagnetism and spin splitting", "method": {"name": "r²SCAN+U (U = 1 eV on Np and 3 eV on W)", "program": "dft", "known_error": "Its classing of a given order agreed with a second analysis for all 137 antiferromagnets in our tests, so it is as sure as the calculated order and structure."}, "notes": ["The values leave out spin–orbit coupling.", "The remaining notes are on the crystal's structure and ground state.", "The moments on neptunium are the spins alone, without the orbital moment, which opposes the spin and is usually as large or larger. The real moments on neptunium, and their order, may be quite different, or they may vanish.", "With spin–orbit coupling a gap in r²SCAN+U is usually too narrow, so it needn't be nearer the real one than the gap without.", "r²SCAN+U can choose the wrong magnetic order, or give one to a crystal that really has none."], "caution": "The crystal's structure or ground state is in some doubt; see the notes after the results.", "values": {"is_altermagnet": false, "largest_spin_moment_within_a_sphere_μB": 2.58}, "structure": {"cell": {"a": 7.383, "c": 18.81}, "sites": [["K", "6c", 0, 0, 0.3373], ["Np", "3a", 0, 0, 0], ["W", "9d", 0.5, 0, 0.5], ["O", "18h", 0.1204, 0.8796, 0.1788], ["O", "18h", 0.1433, 0.8567, 0.9325]], "relaxed_in": "r²SCAN+U (U = 1 eV on Np and 3 eV on W)", "starting_structure": "a calculated one from the Alexandria database"}, "ground_state": {"method": "r²SCAN+U", "program": "dft", "energy_above_hull_meV_per_atom": 67, "magnetic_order": "antiferromagnetic"}, "notes_on_the_results": {"notes": ["In the calculated order, spins are parallel out to 7.38 Å, and opposed in all of the Np–Np pairs at 7.58 Å and in all at 10.58 Å. The real crystal's pattern can be another.", "It isn't an altermagnet, since a translation takes one spin's atoms to the other's, which makes the two spins' bands the same at every k-point. None of the orders that were searched is one.", "The remaining notes are on the crystal's structure and ground state.", "The spins lie 7.4 Å or more apart and hardly couple, so they would be paramagnetic at all but the lowest temperatures.", "The ground state's band edges weren't searched for again with spin–orbit coupling, so its gap with that may be too wide."]}}